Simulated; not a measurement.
{"material": "amorphous Al₃₀Si₃₀Mg₂₆P₁₄ oxide", "nominal_atomic_percent": {"Al": 11.28, "Mg": 9.77, "O": 62.41, "P": 5.26, "Si": 11.28}, "how_its_cells_were_made": "The learned potential PET-MAD-S 1.6 cooled 6 melts of about 97 atoms (starting temperature 3700 to 4400 K) at 81 to 97 K/ps, with its pressure corrected to DFT's, to 45% of their starting temperature, and then to 300 K in a few ps. VASP, in r²SCAN+rVV10 without spin, then relaxed each glass's atoms and volume at 0 K. Springs kept the hot anions from pairing. So fast a quench leaves more disorder than a real glass has, and the composition may really crystallise or unmix.", "cell": "Number 4 of 6. One cell's values scatter about the glass's.", "atoms_in_the_cell": {"Al": 11, "Mg": 9, "O": 60, "P": 5, "Si": 11}, "structure": {"method": "A learned potential's quench, last relaxed in r²SCAN+rVV10 by our DFT code.", "cubic_cell_side_angstrom": 10.613, "positions_angstrom": {"Al": [[3.75, 1.9, 5.84], [1.08, 0.36, 5.41], [0.04, 5.5, 0.4], [9.33, 0.21, 6.5], [3.11, 6.14, 0.03], [1.83, 2.02, 8.07], [7.32, 3.74, 8.93], [1.13, 8.39, 0.03], [0.5, 2.72, 1.94], [8.39, 8.03, 6.29], [4.76, 4.18, 4.04]], "Mg": [[6.26, 3.38, 1.1], [6.58, 9.15, 9.94], [8.87, 1.25, 3.49], [7.25, 8.66, 2.34], [3.86, 9.8, 4.16], [5.56, 1.44, 8.27], [7.31, 5.79, 3.91], [6.33, 10.61, 5.49], [1.44, 8.73, 3.01]], "O": [[10.27, 1.22, 1.75], [4.37, 0.81, 1.72], [4.64, 6.35, 5.94], [7.14, 5.02, 10.3], [1.34, 0.62, 8.91], [7.16, 7.39, 0.67], [1.92, 10.06, 4.27], [4.99, 0.97, 6.52], [2.14, 2.29, 2.33], [8.68, 10.04, 2.47], [8.17, 2.51, 9.87], [3.38, 7.02, 9.12], [5.67, 7.2, 3.58], [0.51, 3.96, 0.8], [1.42, 6.68, 0.47], [0.94, 3.5, 7.93], [3.32, 8.19, 3.09], [0.38, 9.97, 6.79], [6.93, 5.17, 2.05], [0.38, 7.13, 3.16], [9.2, 1.03, 7.99], [3.34, 4.46, 10.29], [8.01, 9.71, 6.22], [4.92, 9.01, 9.0], [3.96, 3.74, 5.64], [4.29, 6.61, 1.21], [7.38, 1.62, 4.97], [5.62, 3.09, 9.72], [4.66, 4.75, 8.0], [6.79, 2.96, 7.3], [9.95, 3.11, 3.3], [8.4, 7.41, 3.26], [6.78, 1.59, 1.9], [9.8, 7.77, 5.26], [6.18, 9.84, 1.08], [3.52, 2.43, 8.46], [0.36, 8.73, 9.15], [0.36, 9.29, 1.32], [3.83, 1.4, 4.16], [10.07, 0.88, 5.05], [8.81, 3.6, 5.69], [10.39, 5.74, 6.98], [5.89, 10.31, 3.41], [7.09, 7.07, 5.63], [10.16, 5.94, 9.39], [9.36, 5.51, 4.2], [9.02, 10.52, 10.45], [2.1, 1.51, 6.34], [2.65, 9.14, 7.93], [5.1, 8.97, 5.5], [8.3, 4.92, 8.02], [2.36, 5.46, 6.84], [4.7, 3.23, 2.56], [8.74, 7.37, 7.87], [3.78, 5.52, 3.57], [2.79, 9.01, 10.42], [6.43, 4.14, 4.74], [6.91, 0.28, 9.07], [0.77, 4.1, 5.3], [9.1, 5.9, 1.12]], "P": [[7.59, 5.92, 0.85], [5.87, 0.38, 2.02], [9.72, 7.04, 3.92], [3.5, 8.55, 9.12], [9.36, 5.98, 8.13]], "Si": [[9.74, 10.4, 1.3], [7.28, 3.04, 5.74], [8.36, 0.98, 9.36], [5.56, 7.48, 5.26], [4.17, 6.86, 2.78], [3.9, 5.11, 6.63], [4.2, 3.73, 9.19], [1.12, 9.79, 8.24], [0.98, 4.64, 6.83], [3.64, 1.98, 2.66], [9.93, 4.0, 4.62]]}}, "density": {"method": "The volume that VASP's r²SCAN+rVV10 gave after the learned potential's quench.", "known_error": "It was 4% from the measured density (root mean square) in 45 oxide glasses and dense films.", "g_per_cm3": 2.69}, "thermal_conductivity": {"method": "Calculated by the harmonic theory of Allen and Feldman, in r²SCAN+rVV10 without spin, by our plane-wave PAW DFT code. That relaxed the cell's atoms again at its volume, to 0.003 eV/Å, and found its force constants by perturbation theory, at 500 eV and Γ. They were interpolated to 4×4×4 wavevectors, with the long-ranged forces of the Born charges. A mode's diffusivity sums its couplings to the others by the heat flux, and we gave that sum's delta function a Gaussian's standard deviation of 1.5 meV, which is four spacings of the lower half of the modes. The modes have Bose–Einstein statistics, and the structure is frozen at every temperature. Anharmonicity, the long free paths of sound waves, any electrons' heat and a film's interfaces are left out.", "known_error": "It usually reads low, and it failed its check on films. For about 55 bulk oxide glasses at room temperature, it gave a median 0.8 of the measured value, and 0.65 to 1.1 for eight in ten. About a quarter of those were measured as diffusivities, which we multiplied by our own heat capacities. For 19 oxide and nitride films the median was 0.8 too, but that range was 0.5 to 1.6, and it predicted the changes between one laboratory's films no better than assuming none. In–Zn and In–Ga–Zn oxides read 0.45 to 0.75, and no oxide of Hf or Zr could be checked. Other temperatures are nearly unchecked, and the cold values can be much lower still, as Si₃N₄'s was at 100 K.", "at_300_k_w_per_m_k": 0.98, "along_x_y_and_z_at_300_k_w_per_m_k": [1.06, 1.01, 0.875], "by_temperature_w_per_m_k": {"100 K": 0.472, "150 K": 0.675, "200 K": 0.813, "250 K": 0.91, "300 K": 0.98, "400 K": 1.07, "500 K": 1.13, "600 K": 1.16}}, "dielectric_response": {"method": "Perturbation theory in r²SCAN+rVV10 by our DFT code, on a shifted 2×2×2 mesh, with the ions' part from the harmonic modes at Γ. One soft mode can dominate that part in a cell.", "known_error": "These weren't themselves checked against measurements. In 356 oxide cells both constants were a median 2% above those of a method in VASP, whose static constant erred by about 25% against measured oxides. That one was 1.6 to 1.8 times too high for five of nine films with much La or Zr, and only 0.4 to 0.6 of the four highest measured constants, those of Nb₂O₅, SrTa₂O₆, LaLuO₃ and a bismuth borate.", "electronic_dielectric_constant": 2.46, "static_dielectric_constant": 5.81, "mean_born_charges_e": {"Al": 2.69, "Mg": 2.06, "O": -1.65, "P": 3.39, "Si": 3.11}}, "run_times": ["r²SCAN+rVV10 relaxation, perturbation theory with a field and Allen–Feldman sums in our DFT code (96 atoms): 386 s on 16 vCPUs (AMD EPYC)."]}